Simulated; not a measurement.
{"formula": "BaSnSb", "space_group": "P-6m2", "property": "orbital make-up of the electronic states", "method": {"name": "r²SCAN+rVV10, with Löwdin's projections of the states", "program": "our DFT code", "known_error": "In our tests on 61 crystals, our DFT code and VASP agreed within 0.05 eV on a centre and 1 point on a share nine times in ten, but another choice of orbitals often changes a share by 10 to 60% of itself, and typically moves a centre by 0.1 eV, or by 0.3 for an early metal's d and 0.7 for a metal's p."}, "notes": ["Our DFT code projects the states on free atoms' orbitals, made orthogonal by Löwdin's method, and our own script averages over energy, so counts and shares are approximate.", "A shell's centre is the mean energy of the middle 80% of its filled states, over all its element's atoms, and its marks are the means around their 10% and 90% points. Its count includes its share of the bonds, so a formally empty shell has one too.", "Energies are from the Fermi level, and states are counted down to −17 eV. A shell may have gaps between its marks, so its centre is a mean and needn't be a level. Weight in a distant band can pull a mark far out, and the centre too.", "Densities of states are of both spins, and are converged to about 5%, except beside narrow peaks and in dips. Those at the Fermi level are averaged over about 0.1 eV, so beside a steep edge they take in its tail.", "The rest of the states lies in shells that aren't named, such as most elements' outer s, or in no orbital, as between the atoms. Most metals' empty p shells aren't projected on, so their neighbours' counts and shares take in part of that weight.", "The empty d shell of Ba is projected on for the shares, and not for the counts.", "The d shell of Ba is wide enough to take in part of the neighbours' states, so its weight at the Fermi level can be too high.", "These states are calculated without spin–orbit coupling, which would split Ba 5p, Sb 5p and Sn 5p."], "values": {"filled_shells": {"Ba 5p": {"electrons_per_atom": 6.0, "centre_eV": -14.18, "lower_mark_eV": -14.3, "upper_mark_eV": -14.0}, "Sn 5s": {"electrons_per_atom": 1.7, "centre_eV": -6.92, "lower_mark_eV": -10.2, "upper_mark_eV": -1.5}, "Sn 5p": {"electrons_per_atom": 2.9, "centre_eV": -2.61, "lower_mark_eV": null, "upper_mark_eV": -0.6}, "Sb 5s": {"electrons_per_atom": 1.7, "centre_eV": -9.34, "lower_mark_eV": -10.5, "upper_mark_eV": -3.7}, "Sb 5p": {"electrons_per_atom": 3.8, "centre_eV": -2.76, "lower_mark_eV": -6.3, "upper_mark_eV": -1.0}}, "states_at_the_fermi_level_per_eV_per_atom": 0.45, "mean_states_per_eV_per_atom_in_ranges_from_the_fermi_level": {"−1.5 to 0 eV": 0.52, "−0.3 to 0 eV": 0.36, "0 to 0.3 eV": 0.69, "0 to 1.5 eV": 0.55}, "shares_at_the_fermi_level_percent": {"Sn 5p": 37, "Ba 5d": 26, "Sb 5p": 23, "Sn 5s": 6, "Sb 5s": 4, "the rest": 5}, "states_at_the_fermi_level_per_eV_per_atom_of_its_element": {"Ba 5d": 0.35, "Sn 5s": 0.078, "Sn 5p": 0.5, "Sb 5s": 0.05, "Sb 5p": 0.31}}, "structure": {"cell": {"a": 5.151, "c": 4.699}, "sites": [["Ba", "1a", 0, 0, 0], ["Sn", "1d", "1/3", "2/3", 0.5], ["Sb", "1f", "2/3", "1/3", 0.5]], "relaxed_in": "r²SCAN+rVV10", "starting_structure": "a calculated one from the Alexandria database"}, "ground_state": {"method": "r²SCAN+rVV10", "program": "our DFT code", "energy_above_hull_meV_per_atom": 104, "magnetic_order": "none"}, "notes_on_the_results": {"notes": ["Part of Sn 5p lies far down, among the s bands, which pull its lower mark down to −7.8 eV, so that isn't given as a value.", "Within 1.5 eV of the Fermi level the density of states, per eV and atom and averaged over about 0.1 eV, is highest (1.11) at the lower end of that range. Within 1.5 eV of the Fermi level it is lowest (0.34) at −0.25 eV."]}, "run_times": {"this_property": ["Our DFT code, r²SCAN+rVV10 single point with density of states, 2 runs (3 atoms, 8×8×8 k-mesh, 3,150-point k-mesh for the density of states): 56 to 57 s each on 4 vCPUs (Intel Xeon).", "Of these, the runs added for the analysis of the shells (methods run: r²SCAN+rVV10) used 3.7 vCPU-minutes.", "Of these, the runs added for the analysis of the Fermi level (methods run: r²SCAN+rVV10) used 3.8 vCPU-minutes.", "A calculation may also rest on runs that weren't added for it."]}}